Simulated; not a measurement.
{"formula": "Al4Cr2O9", "space_group": "P-3c1", "property": "effective masses", "method": {"name": "r²SCAN+U without spin–orbit coupling or phonons, as the bare bands' conductivity masses, averaged over each edge's carriers at 300 K", "program": "The DFT code and BoltzTraP2 26.3.1"}, "notes": ["A carrier's mass is the harmonic mean over directions.", "The distance to the next band is the least at one k-point, among the states within 0.1 eV of the edge.", "The masses are averaged over magnetic domains.", "The moments are held in their order, which a real crystal may have lost at 300 K. Another order, even of nearly the same energy, can halve or double a heavy mass.", "These masses can depend strongly on the U, and with the same U two codes differed by a quarter in one of our tests. Real carriers in such a crystal may hop as small polarons, which are left out.", "The remaining notes are on the crystal's structure and ground state.", "In our tests on oxides, the gap in r²SCAN with a U missed measured ones by 0.5 eV on average, and was about as often too wide as too narrow.", "r²SCAN+U can choose the wrong magnetic order, or give one to a crystal that really has none."], "caution": "Some of these results are doubtful; see the notes after them.", "values": {"electron_mass_mₑ": 14, "electron_masses_by_direction_mₑ": {"in the ab plane": 29, "along c": 7.0}, "electron_density_of_states_mass_mₑ": 16, "effective_density_of_conduction_states_at_300_K_per_cm3": 1.6e+21, "distance_to_the_next_conduction_band_of_its_spin_eV": 0.0, "hole_mass_mₑ": 7.6, "hole_masses_by_direction_mₑ": {"in the ab plane": 6.9, "along c": 9.3}, "hole_density_of_states_mass_mₑ": 8.1, "effective_density_of_valence_states_at_300_K_per_cm3": 5.8e+20, "distance_to_the_next_valence_band_of_its_spin_eV": 0.0}, "structure": {"cell": {"a": 4.843, "c": 13.16}, "sites": [["Al", "4d", "1/3", "2/3", 0.019], ["Al", "4d", "1/3", "2/3", 0.3176], ["Cr", "4c", 0, 0, 0.1505], ["O", "6f", 0.3191, 0, 0.25], ["O", "12g", 0.0279, 0.3724, 0.9179]], "relaxed_in": "r²SCAN+U (U = 1 eV on Cr)", "starting_structure": "a calculated one from the Alexandria database"}, "ground_state": {"method": "r²SCAN+U", "program": "dft", "energy_above_hull_meV_per_atom": 16, "magnetic_order": "antiferromagnetic"}, "notes_on_the_results": {"notes": ["Two bands of one spin meet at the conduction bottom.", "The magnetic cell is twice as large as the crystal's primitive cell. That folds the bands, so the next band can be the same one, brought from another wavevector."], "on_the_method": {"known_error": "We have no test on magnets or on bands as narrow as its electrons' and holes', whose masses depend strongly on the functional and the U, and whose real carriers often hop as small polarons."}}, "run_times": {"this_property": ["r²SCAN+U single point with band energies, 9 runs (60 atoms, 72 k-points, spin-polarised): from 29 s (bands at 2 k-points) to 3.5 min (bands at 160 k-points) on 16 vCPUs (AMD EPYC), summing to 19 min.", "BoltzTraP2, band interpolation and Boltzmann transport (60 atoms, 40 bands, 329 irreducible k-points): 15 s on 4 vCPUs (AMD EPYC).", "Together these used 5.0 vCPU-hours."]}}